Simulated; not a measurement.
{"formula": "C15H15ClF3NO3S", "space_group": "P-1", "property": "electric field gradients and quadrupole couplings", "method": {"name": "r²SCAN+rVV10", "program": "dft", "known_error": "In our tests on 74 crystals, 83 quadrupole couplings of various elements lay typically 10% from the measured ones, and within 25% four times in five, though small ones can be far off."}, "notes": ["The gradients are for atoms at rest. Vzz is the tensor's principal value of largest size. A coupling is the size of eQVzz/h, for the isotope's tabulated quadrupole moment Q (Stone, IAEA, INDC(NDS)-0833, 2021). A site's number counts its element's sites in the structure's order.", "Our tests had no ²H, and no ¹⁴N in a molecule. Where water or a CH₃, NH₃ or NH₄ group turns, a measured coupling is an average, and can be far smaller.", "The remaining notes are on the crystal's structure and ground state.", "In a crystal of molecules, the gap in r²SCAN+rVV10 was typically 35 to 45% narrower than by G₀W₀ in our tests."], "caution": "Some of these results are doubtful; see the notes after them.", "structure": {"cell": {"a": 7.769, "b": 8.225, "c": 13.119, "alpha": 83.8, "beta": 85.6, "gamma": 76.92}, "sites": [["C", "2i", 0.0598, 0.1299, 0.2226], ["C", "2i", 0.1316, 0.8796, 0.7789], ["C", "2i", 0.1371, 0.3398, 0.5453], ["C", "2i", 0.1665, 0.0549, 0.7723], ["C", "2i", 0.2126, 0.9516, 0.6799], ["C", "2i", 0.2428, 0.7394, 0.8443], ["C", "2i", 0.2784, 0.2112, 0.8941], ["C", "2i", 0.2593, 0.2529, 0.4787], ["C", "2i", 0.284, 0.5287, 0.2408], ["C", "2i", 0.3032, 0.0904, 0.8311], ["C", "2i", 0.4216, 0.2423, 0.9544], ["C", "2i", 0.3985, 0.8826, 0.6444], ["C", "2i", 0.4021, 0.643, 0.3688], ["C", "2i", 0.4349, 0.2524, 0.5018], ["C", "2i", 0.44, 0.3412, 0.5859], ["H", "2i", -0.0048, 0.3538, 0.5483], ["H", "2i", 0.0491, 0.1548, 0.7636], ["H", "2i", 0.07, 0.248, 0.2503], ["H", "2i", 0.1218, 0.1261, 0.1451], ["H", "2i", 0.1354, 0.0267, 0.2716], ["H", "2i", 0.1218, 0.9925, 0.6186], ["H", "2i", 0.1937, 0.7429, 0.9246], ["H", "2i", 0.1839, 0.4921, 0.2958], ["H", "2i", 0.2276, 0.1898, 0.4171], ["H", "2i", 0.2296, 0.6489, 0.1989], ["H", "2i", 0.2335, 0.6192, 0.82], ["H", "2i", 0.2997, 0.8226, 0.5139], ["H", "2i", 0.3323, 0.4328, 0.1885], ["H", "2i", 0.3815, 0.7453, 0.8396], ["H", "2i", 0.4353, 0.0126, 0.8238], ["O", "2i", 0.252, 0.7163, 0.3957], ["O", "2i", 0.4355, 0.5412, 0.2934], ["O", "2i", 0.4714, 0.128, 0.3062], ["N", "2i", 0.4114, 0.8264, 0.5484], ["S", "2i", 0.2295, 0.4253, 0.6339], ["Cl", "2i", 0.0771, 0.3469, 0.9178], ["F", "2i", 0.3829, 0.2225, 0.0567], ["F", "2i", 0.4466, 0.3995, 0.9342], ["F", "2i", 0.4224, 0.8624, 0.0649]], "relaxed_in": "r²SCAN+rVV10", "starting_structure": "a measured one from the Crystallography Open Database"}, "values": {"sites": {"C1": {"Vzz_1e21_V_per_m2": 0.84, "asymmetry": 0.33}, "C2": {"Vzz_1e21_V_per_m2": 1.71, "asymmetry": 0.56}, "C3": {"Vzz_1e21_V_per_m2": -2.82, "asymmetry": 0.33}, "C4": {"Vzz_1e21_V_per_m2": 2.0, "asymmetry": 0.26}, "C5": {"Vzz_1e21_V_per_m2": 1.91, "asymmetry": 0.66}, "C6": {"Vzz_1e21_V_per_m2": 0.99, "asymmetry": 0.42}, "C7": {"Vzz_1e21_V_per_m2": 3.62, "asymmetry": 0.2}, "C8": {"Vzz_1e21_V_per_m2": 1.72, "asymmetry": 0.69}, "C9": {"Vzz_1e21_V_per_m2": 5.01, "asymmetry": 0.09}, "C10": {"Vzz_1e21_V_per_m2": 3.5, "asymmetry": 0.33}, "C11": {"Vzz_1e21_V_per_m2": -3.83, "asymmetry": 0.06}, "C12": {"Vzz_1e21_V_per_m2": 3.24, "asymmetry": 0.74}, "C13": {"Vzz_1e21_V_per_m2": -2.96, "asymmetry": 0.92}, "C14": {"Vzz_1e21_V_per_m2": -2.46, "asymmetry": 0.44}, "C15": {"Vzz_1e21_V_per_m2": 1.89, "asymmetry": 0.09}, "H1": {"Vzz_1e21_V_per_m2": 2.79, "asymmetry": 0.08, "isotope": "2H", "quadrupole_coupling_size_MHz": 0.193, "highest_NQR_line_MHz": 0.149}, "H2": {"Vzz_1e21_V_per_m2": 2.83, "asymmetry": 0.09, "isotope": "2H", "quadrupole_coupling_size_MHz": 0.196, "highest_NQR_line_MHz": 0.151}, "H3": {"Vzz_1e21_V_per_m2": 2.8, "asymmetry": 0.02, "isotope": "2H", "quadrupole_coupling_size_MHz": 0.194, "highest_NQR_line_MHz": 0.146}, "H4": {"Vzz_1e21_V_per_m2": 2.79, "asymmetry": 0.03, "isotope": "2H", "quadrupole_coupling_size_MHz": 0.193, "highest_NQR_line_MHz": 0.146}, "H5": {"Vzz_1e21_V_per_m2": 2.76, "asymmetry": 0.03, "isotope": "2H", "quadrupole_coupling_size_MHz": 0.191, "highest_NQR_line_MHz": 0.144}, "H6": {"Vzz_1e21_V_per_m2": 2.85, "asymmetry": 0.11, "isotope": "2H", "quadrupole_coupling_size_MHz": 0.197, "highest_NQR_line_MHz": 0.153}, "H7": {"Vzz_1e21_V_per_m2": 2.79, "asymmetry": 0.03, "isotope": "2H", "quadrupole_coupling_size_MHz": 0.193, "highest_NQR_line_MHz": 0.146}, "H8": {"Vzz_1e21_V_per_m2": 2.77, "asymmetry": 0.09, "isotope": "2H", "quadrupole_coupling_size_MHz": 0.192, "highest_NQR_line_MHz": 0.148}, "H9": {"Vzz_1e21_V_per_m2": 2.95, "asymmetry": 0.05, "isotope": "2H", "quadrupole_coupling_size_MHz": 0.204, "highest_NQR_line_MHz": 0.155}, "H10": {"Vzz_1e21_V_per_m2": 2.75, "asymmetry": 0.09, "isotope": "2H", "quadrupole_coupling_size_MHz": 0.19, "highest_NQR_line_MHz": 0.147}, "H11": {"Vzz_1e21_V_per_m2": 2.82, "asymmetry": 0.04, "isotope": "2H", "quadrupole_coupling_size_MHz": 0.195, "highest_NQR_line_MHz": 0.148}, "H12": {"Vzz_1e21_V_per_m2": 3.26, "asymmetry": 0.19, "isotope": "2H", "quadrupole_coupling_size_MHz": 0.226, "highest_NQR_line_MHz": 0.18}, "H13": {"Vzz_1e21_V_per_m2": 2.8, "asymmetry": 0.1, "isotope": "2H", "quadrupole_coupling_size_MHz": 0.193, "highest_NQR_line_MHz": 0.15}, "H14": {"Vzz_1e21_V_per_m2": 2.82, "asymmetry": 0.04, "isotope": "2H", "quadrupole_coupling_size_MHz": 0.195, "highest_NQR_line_MHz": 0.148}, "H15": {"Vzz_1e21_V_per_m2": 2.75, "asymmetry": 0.05, "isotope": "2H", "quadrupole_coupling_size_MHz": 0.19, "highest_NQR_line_MHz": 0.145}, "O1": {"Vzz_1e21_V_per_m2": -13.5, "asymmetry": 0.32, "isotope": "17O", "quadrupole_coupling_size_MHz": 8.34, "highest_NQR_line_MHz": 2.45}, "O2": {"Vzz_1e21_V_per_m2": 15.7, "asymmetry": 0.44, "isotope": "17O", "quadrupole_coupling_size_MHz": 9.72, "highest_NQR_line_MHz": 2.82}, "O3": {"Vzz_1e21_V_per_m2": -15.6, "asymmetry": 0.13, "isotope": "17O", "quadrupole_coupling_size_MHz": 9.63, "highest_NQR_line_MHz": 2.88}, "N": {"Vzz_1e21_V_per_m2": -6.97, "asymmetry": 0.41, "isotope": "14N", "quadrupole_coupling_size_MHz": 3.44, "highest_NQR_line_MHz": 2.93}, "S": {"Vzz_1e21_V_per_m2": 16.6, "asymmetry": 0.58, "isotope": "33S", "quadrupole_coupling_size_MHz": 27.9, "highest_NQR_line_MHz": 14.7}, "Cl": {"Vzz_1e21_V_per_m2": 35.6, "asymmetry": 0.1, "Vzz_axis": "towards a neighbouring C", "isotope": "35Cl", "quadrupole_coupling_size_MHz": 70.2, "highest_NQR_line_MHz": 35.2}, "F1": {"Vzz_1e21_V_per_m2": 27.3, "asymmetry": 0.04}, "F2": {"Vzz_1e21_V_per_m2": 27.4, "asymmetry": 0.05}, "F3": {"Vzz_1e21_V_per_m2": 27.5, "asymmetry": 0.03}}}, "ground_state": {"method": "r²SCAN+rVV10", "program": "dft", "energy_above_hull_meV_per_atom": 281, "magnetic_order": "none"}, "notes_on_the_results": {"notes": ["By Löwdin's projections, Cl's p orbital along the axis of Vzz holds 1.27 electrons, and the two across it 1.93 each on average. These counts move charge from anions to cations, so they compare only between sites with like neighbours, and to about 0.03 electron. In our tests such counts followed large changes of a gradient, but not always those of about 10%.", "Where the asymmetry is near 1, Vzz's sign and axis say little.", "The remaining notes are on the crystal's structure and ground state.", "Its volume ends 11% smaller than in the measured structure from which it began. The calculation leaves out thermal and zero-point expansion."]}, "run_times": {"this_property": ["r²SCAN+rVV10 single point with electric field gradients (78 atoms, 60 k-points): 1.9 min on 16 vCPUs (Intel Xeon).", "r²SCAN+rVV10 single point (78 atoms, 60 k-points): 1.9 min on 16 vCPUs (Intel Xeon).", "Together these used 61 vCPU-minutes."]}}